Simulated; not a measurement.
{"formula": "CaRhSb2", "space_group": "P4/nmm", "property": "Bader charges", "method": {"name": "r²SCAN, with Bader's analysis of the density", "program": "our DFT code", "known_error": "In our tests on over 100 crystals, our DFT code's and VASP's mean charges of an element differed by 0.01 e in the median, and by about 0.3 e at most, in perchlorates, where our DFT code's match a calculation with all the electrons."}, "notes": ["Sites are numbered by element in the order of the structure's list, and are given only where an element's atoms differ by 0.05 e or more.", "A Bader charge is not an oxidation state: in a salt it's usually smaller, and in an alloy it also counts how the atoms share the space.", "Our own script averages the atoms' charges, and gives any maximum of the density on a bond between two like atoms of a non-metal or metalloid to those atoms.", "Electrons between the atoms, as in an electride, count as an atom's unless the density has a maximum there.", "The values leave out spin–orbit coupling."], "caution": "The crystal's structure or ground state is in some doubt; see the notes after the results.", "structure": {"origin_choice": 2, "cell": {"a": 4.361, "c": 10.179}, "sites": [["Ca", "2c", 0.25, 0.25, 0.2534], ["Rh", "2a", 0.75, 0.25, 0], ["Sb", "2b", 0.75, 0.25, 0.5], ["Sb", "2c", 0.25, 0.25, 0.8578]], "relaxed_in": "r²SCAN", "starting_structure": "a calculated one from the Alexandria database"}, "values": {"mean_charges_e": {"Ca": 1.41, "Rh": -0.65, "Sb": -0.38}, "charges_of_unlike_sites_e": {"Sb1": -0.61, "Sb2": -0.15}, "mean_basin_volumes_Å3": {"Ca": 14.2, "Rh": 20.6, "Sb": 31.0}}, "ground_state": {"method": "r²SCAN", "program": "our DFT code", "energy_above_hull_meV_per_atom": 71, "magnetic_order": "ferromagnetic", "kind_of_order_is_decided_in_this_method": false}, "notes_on_the_results": {"notes": ["The remaining notes are on the crystal's structure and ground state.", "The magnetic order is undecided, since the lowest states are too close to rank with confidence. DFT often gives a metal weak moments that the real one lacks, so this one's may not be real."]}, "run_times": {"this_property": ["Our DFT code, r²SCAN single point with Bader charges (8 atoms, 512 k-points, spin-polarised): 63 s on 4 vCPUs (AMD EPYC)."]}}